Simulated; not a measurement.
{"title": "On amorphous HfOF₂, one Hf atom takes 3 Cl in exchange for the surface's halide", "sort": "ligand exchange", "process": "A model of a step in thermal atomic layer etching. Materials and reagents are varied systematically, so this pair needn't be a known or workable etch.", "surface": "amorphous HfOF₂. The reacting atom is one of the top Hf atoms, chosen for its bonds to F. As prepared it has 6 F as neighbours, of which 1 F is terminal. But the starting surface here is a rebuilt form that a search found, 0.24 eV below the prepared one in r²SCAN+rVV10, in which the Hf atom has moved 2.1 Å and has 6 F and 1 O as neighbours.", "notation": "Each energy is that of its equation's right side less the left, so it's negative where energy is released. What isn't in square brackets is a gas.", "series": [{"series": "On fluorides and fluorinated surfaces, a metal atom takes 3 Cl in exchange for the surface's halide", "what_changes": "the surface", "here": "amorphous HfOF₂"}, {"series": "On amorphous HfOF₂, one Hf atom takes 3 of an anionic ligand in exchange for the surface's halide", "what_changes": "the ligand", "here": "Cl"}, {"series": "On amorphous HfOF₂, one Hf atom takes one Cl after another", "what_changes": "their number", "here": 3}], "method": {"slab": "The slab is the lowest of 16 melts that were quenched within about 25 ps by the learned potential PET-MAD with D3(BJ). Both its sides were relaxed in r²SCAN+rVV10 before its lowest atoms were held. For this record DFT relaxed all but the 36 held atoms of the slab's 104 (Hf₂₆O₂₆F₅₂), in a periodic cell of 11.80 by 11.80 Å at 90° (1.39 nm²) that is 32.5 Å high.", "dft": "Plane-wave PAW DFT in our DFT code, with a cutoff of 570 eV (around which the plane waves fade out), the Γ point alone, Gaussian smearing of 0.02 eV and a dipole correction. Each gas is one molecule in a box, at the same cutoff. Structures were converged on r²SCAN+rVV10's own forces, to 0.03 eV/Å unless a doubt says otherwise, by our optimiser, in which a learned potential only chooses the next point. Each energy is then a single point with a search for lower electronic states, magnetic ones included. The values in HSE06-D3(BJ), rev-vdW-DF2, RPBE and ωB97M-V are such single points on r²SCAN+rVV10's structures, and not those methods' own minima or saddles. RPBE has no dispersion term, so can put a state that dispersion binds, as it does a large adsorbed molecule, far too high.", "search": "Each changed surface was searched with the potential PET-MAD-S 1.6, learned from r²SCAN without spin, with D3(BJ) added, in 432 to 624 relaxations from random starts, short hot dynamics, ligands placed anew and hops of anions. Only forms in which every ligand is whole and bonded to the reacting atom, and no other metal atom has moved by over 1.6 Å, were counted. Those counts include a deeper search, from new starts and with more moves of anions, for the surface with 2 Cl on its Hf atom and 2 F fewer, the surface with 3 Cl on its Hf atom and 3 F fewer and the surface without its Hf atom and 4 F. The vacancy was also searched without the limit on moves, which gained 0.1 eV at most. More starts were then made from these states' forms and their relatives' (with other ligands, or more or fewer, on this slab or a like one), and most were first relaxed and ranked with a second learned potential. Such a start led DFT to the given form of [the starting surface]. This record's counts and times leave out that ranking, and the starts that weren't kept. Molecules' shapes and spins were searched with the learned potential OrbMol-v2. DFT relaxed the lowest one or few of each, and its own lowest is given. A lower form may exist."}, "known_errors": ["This sort missed our check against the temperatures at which chlorosilanes and TiCl₄ begin to etch fluoride powders, which tests only an order. Over 17 cases, the energy of an atom's whole removal from one flat face in r²SCAN+rVV10 put 28 of 38 like pairs (74%) in the measured order, where the mark was 75% and chance gives 50%. Those cases rest on seven slabs, and no other ligand or sort of surface was tested.", "A search with twice the effort and another seed led DFT to a form of one of the changed surfaces over 0.1 eV lower in 11 of 46 repeated cases (by up to 1.33 eV). Those repeats were made without any deeper search. On halides, slabs with 1.5 to 2.1 times the atoms changed 12 cases' energies by 0.076 eV on average (2.1% of their mean size), and by at most 0.22. VASP, on the same structures and where it found the same total moments, changed 26 cases' energies by 0.035 eV on average (1.3% of their mean size), and by at most 0.18. A finer k-mesh changed 24 cases' energies by 0.007 eV on average (0.2% of their mean size), and by at most 0.08.", "With two or more ligands on the atom, one search alone can miss a far lower form. ", "Molecules and crystals passed our check of the changes between like cases, against measured or tabulated enthalpies, which include the vibrations that these energies lack. r²SCAN+rVV10's mean errors, with their shares of the enthalpies' mean size, were 0.17 eV (5%) for 19 sublimations of halides, 0.10 eV (9%) for 13 gaseous dimers and adducts, 0.31 eV (33%) for 9 gas reactions that each exchange two to four F for Cl (half of it from InF₃ alone) and 0.33 eV (35%) for 4 reactions that form gaseous acetylacetonates. In the first two groups its values mostly lie above the enthalpies. On r²SCAN+rVV10's structures the four shares were 4, 8, 50 and 52% in HSE06-D3(BJ); 11, 10, 39 and 46% in rev-vdW-DF2; 43, 42, 41 and 53% in RPBE; 4, 5, 35 and 24% in ωB97M-V.", "Energies are electronic ones, extrapolated to no smearing, with no zero-point, thermal or entropy terms and no spin–orbit coupling. They hold for this slab and coverage, and the slab's size wasn't varied for this case.", "These are differences between minima. No barrier was calculated, nor any decomposition of the ligands, and each gas is the one written molecule, though some would condense or form larger ones."], "doubts": ["An amorphous surface has many unlike sites, and this is one site of one small model."], "values": [{"quantity": "energy to take up the last ligand from its acid", "definition": "[the surface with 2 Cl on its Hf atom and 2 F fewer] + HCl → [the surface with 3 Cl on its Hf atom and 3 F fewer] + HF", "eV": {"r²SCAN+rVV10": 0.31, "HSE06-D3(BJ)": 0.2, "rev-vdW-DF2": 0.32, "RPBE": 0.58, "ωB97M-V": 0.29}, "agreement": "The 4 methods with dispersion agree on the sign, and span 0.12 eV, or 39% of r²SCAN+rVV10's value. RPBE, without dispersion, has the same sign as r²SCAN+rVV10."}, {"quantity": "energy for the atom to leave with its ligands", "definition": "[the surface with 3 Cl on its Hf atom and 3 F fewer] → [the surface without its Hf atom and 4 F] + HfFCl₃", "eV": {"r²SCAN+rVV10": 2.82, "HSE06-D3(BJ)": 2.53, "rev-vdW-DF2": 2.04, "RPBE": -0.15, "ωB97M-V": 2.96}, "agreement": "The 4 methods with dispersion agree on the sign, and span 0.92 eV, or 33% of r²SCAN+rVV10's value. RPBE, without dispersion, has the opposite sign to r²SCAN+rVV10."}, {"quantity": "energy for the atom to leave as its plain halide", "definition": "[the starting surface] → [the surface without its Hf atom and 4 F] + HfF₄", "eV": {"r²SCAN+rVV10": 3.19, "HSE06-D3(BJ)": 2.64, "rev-vdW-DF2": 2.25, "ωB97M-V": 3.29}}, {"quantity": "energy of the whole removal from this site", "definition": "[the starting surface] + 3 HCl → [the surface without its Hf atom and 4 F] + HfFCl₃ + 3 HF", "eV": {"r²SCAN+rVV10": 3.75, "HSE06-D3(BJ)": 3.02, "rev-vdW-DF2": 2.88, "ωB97M-V": 3.84}}, {"quantity": "energy to take up the last ligand from another reagent", "definition": "[the surface with 2 Cl on its Hf atom and 2 F fewer] + SiCl₄ → [the surface with 3 Cl on its Hf atom and 3 F fewer] + SiFCl₃", "eV": {"r²SCAN+rVV10": -0.23, "HSE06-D3(BJ)": -0.23, "rev-vdW-DF2": -0.16, "RPBE": 0.12, "ωB97M-V": -0.23}, "agreement": "The 4 methods with dispersion agree on the sign, and span 0.07 eV, or 30% of r²SCAN+rVV10's value. RPBE, without dispersion, has the opposite sign to r²SCAN+rVV10."}, {"quantity": "energy of the whole removal from this site by that reagent", "definition": "[the starting surface] + 3 SiCl₄ → [the surface without its Hf atom and 4 F] + HfFCl₃ + 3 SiFCl₃", "eV": {"r²SCAN+rVV10": 2.12, "HSE06-D3(BJ)": 1.71, "rev-vdW-DF2": 1.44, "ωB97M-V": 2.28}}], "notes": ["With 2 Cl, 1 of the surface's own F has gone to a new site, and that state's energy includes this, on which the methods can differ much.", "With 3 Cl, 1 of the surface's own F has gone to a new site, and that state's energy includes this, on which the methods can differ much."], "states": {"about": "All of these are r²SCAN+rVV10's, unless a key names another method. An atom's number is its place in the cell, and a bonded neighbour is any atom within about 1.3 times the sum of the covalent radii. A slab's gap and edges are those of the whole thin slab at its k-points, surface states and underside included, so they aren't the material's own. Where a molecule has no bound empty level, its LUMO is a state of its box. The dipole is the whole cell's, and is positive where its positive end is on top. Numbers differ from state to state. Positions are those of the reacting atom, its ligands and their bonded neighbours, or of the atoms around a vacancy, with the vacuum along +z.", "each": [{"state": "the starting surface", "formula": "Hf₂₆O₂₆F₅₂", "other_starts_relaxed_by_dft_lie_higher_by_eV": [0.24], "bonded_neighbours_Å": {"Hf59": "F48 1.88, F13 2.02, F25 2.12, F28 2.12, F46 2.13, F42 2.18, O89 2.20"}, "bonds_that_tie_it_to_the_surface_Å": {"Hf59": [2.02, 2.12, 2.12, 2.13, 2.18, 2.2]}, "bader_charges_e": {"Hf59": 2.86}, "gap_eV": {"r²SCAN+rVV10": 4.99, "HSE06-D3(BJ)": 6.2}, "band_edges_from_the_vacuum_eV": {"r²SCAN+rVV10": {"highest_filled": -8.75, "lowest_empty": -3.75}, "HSE06-D3(BJ)": {"highest_filled": -9.54, "lowest_empty": -3.34}}, "dipole_e_Å": -0.16, "positions_Å": "F13 4.50 -0.51 15.27; F25 7.27 -3.07 15.65; F28 6.74 0.88 15.06; F42 4.94 -2.58 16.37; F46 8.11 -1.32 14.35; F48 6.92 -0.79 17.37; Hf59 6.40 -1.14 15.60; O89 5.67 -2.30 13.86"}, {"state": "the surface with 2 Cl on its Hf atom and 2 F fewer", "formula": "Hf₂₆O₂₆Cl₂F₅₀", "other_starts_relaxed_by_dft_lie_higher_by_eV": [0.04, 0.19, 0.28, 0.29], "bonded_neighbours_Å": {"Hf57": "F25 1.98, F11 2.03, F47 2.08, O87 2.15, Cl104 2.32, Cl103 2.59"}, "bonds_that_tie_it_to_the_surface_Å": {"Hf57": [1.98, 2.03, 2.08, 2.15]}, "ligands'_bonds_to_metal_atoms_Å": ["Cl: Cl103–Hf51 2.58, Cl103–Hf57 2.59", "Cl: Cl104–Hf57 2.32"], "rise_from_its_starting_place_Å": 0.02, "bader_charges_e": {"Hf57": 2.71, "Cl103": -0.66, "Cl104": -0.59, "sum over the ligands": -1.25}, "gap_eV": {"r²SCAN+rVV10": 5.02, "HSE06-D3(BJ)": 6.23}, "dipole_e_Å": -0.2}, {"state": "the surface with 3 Cl on its Hf atom and 3 F fewer", "formula": "Hf₂₆O₂₆Cl₃F₄₉", "other_starts_relaxed_by_dft_lie_higher_by_eV": [0.08, 0.25, 0.57, 0.57, 0.59], "bonded_neighbours_Å": {"Hf56": "F25 1.97, F11 2.03, O86 2.15, Cl104 2.32, Cl103 2.52, Cl102 2.59"}, "bonds_that_tie_it_to_the_surface_Å": {"Hf56": [1.97, 2.03, 2.15]}, "ligands'_bonds_to_metal_atoms_Å": ["Cl: Cl102–Hf50 2.56, Cl102–Hf56 2.59", "Cl: Cl103–Hf53 2.54, Cl103–Hf56 2.52", "Cl: Cl104–Hf56 2.32"], "rise_from_its_starting_place_Å": 0.09, "bader_charges_e": {"Hf56": 2.66, "Cl102": -0.66, "Cl103": -0.65, "Cl104": -0.58, "sum over the ligands": -1.89}, "gap_eV": {"r²SCAN+rVV10": 4.69, "HSE06-D3(BJ)": 5.87}, "band_edges_from_the_vacuum_eV": {"r²SCAN+rVV10": {"highest_filled": -8.76, "lowest_empty": -4.07}, "HSE06-D3(BJ)": {"highest_filled": -9.58, "lowest_empty": -3.71}}, "dipole_e_Å": -0.21, "positions_Å": "F11 6.70 0.99 15.04; F25 4.36 -0.52 15.35; Hf50 3.62 -2.60 14.77; Hf53 7.58 -3.27 13.47; Hf56 6.27 -0.88 15.69; O86 5.84 -2.23 14.07; Cl102 5.15 -2.94 16.80; Cl103 8.62 -1.61 15.09; Cl104 6.88 -0.31 17.85"}, {"state": "HCl", "formula": "HCl", "bonded_neighbours_Å": {"H1": "Cl2 1.28"}, "bader_charges_e": {"H1": 0.29, "Cl2": -0.29}}, {"state": "HF", "formula": "HF", "bonded_neighbours_Å": {"H1": "F2 0.92"}, "bader_charges_e": {"H1": 0.72, "F2": -0.72}}, {"state": "the surface without its Hf atom and 4 F", "formula": "Hf₂₅O₂₆F₄₈", "other_starts_relaxed_by_dft_lie_higher_by_eV": [0.02, 0.18, 0.25, 0.31], "bonded_neighbours_Å": {"O84": "Hf52 2.00, Hf49 2.10, Hf50 2.25", "F23": "Hf49 1.91", "Hf52": "F45 1.90, F11 2.25, O84 2.00, O91 2.01, O81 2.18, O86 2.30", "F26": "Hf61 1.88", "Hf49": "F23 1.91, F5 2.12, O99 2.01, O85 2.07, O84 2.10, O98 2.19", "Hf61": "F26 1.88, F47 2.04, F34 2.06, F6 2.07, F33 2.09, F9 2.13, F17 2.20", "F44": "Hf70 1.89", "Hf54": "O81 2.01, O96 2.01, O99 2.02, O94 2.08, F24 2.04, F36 2.16"}, "gap_eV": {"r²SCAN+rVV10": 5.14, "HSE06-D3(BJ)": 6.32}, "dipole_e_Å": -0.27, "positions_Å": "F23 4.69 -2.60 16.43; F26 7.35 1.70 15.04; F44 -0.54 -2.48 16.90; Hf49 3.75 -2.59 14.77; Hf52 7.45 -3.10 13.52; Hf54 4.78 -5.40 12.50; Hf61 6.44 1.83 13.40; O84 5.61 -2.37 13.82"}, {"state": "HfFCl₃", "formula": "HfCl₃F", "bonded_neighbours_Å": {"Hf1": "F2 1.87, Cl5 2.31, Cl4 2.31, Cl3 2.31"}, "bader_charges_e": {"Hf1": 2.5, "F2": -0.67, "Cl3": -0.61, "Cl4": -0.61, "Cl5": -0.61}, "homo_lumo_gap_eV": {"r²SCAN+rVV10": 6.11, "HSE06-D3(BJ)": 7.06}, "positions_Å": "Hf1 7.57 7.34 7.49; F2 6.31 6.49 6.40; Cl3 7.07 9.59 7.59; Cl4 7.45 6.40 9.60; Cl5 9.67 7.01 6.59"}, {"state": "HfF₄", "formula": "HfF₄", "bonded_neighbours_Å": {"Hf1": "F5 1.89, F2 1.89, F4 1.89, F3 1.89"}, "bader_charges_e": {"Hf1": 2.78, "F5": -0.69}}, {"state": "SiCl₄", "formula": "SiCl₄", "bonded_neighbours_Å": {"Si1": "Cl3 2.02, Cl2 2.02, Cl5 2.02, Cl4 2.02"}, "bader_charges_e": {"Si1": 3.03, "Cl5": -0.76}}, {"state": "SiFCl₃", "formula": "SiCl₃F", "bonded_neighbours_Å": {"Si1": "F2 1.57, Cl3 2.01, Cl4 2.01, Cl5 2.01"}, "bader_charges_e": {"Si1": 3.14, "F2": -0.86, "Cl5": -0.76}}]}, "run_times": ["r²SCAN+rVV10 relaxation in our DFT code, with the learned potential PET-MAD choosing the steps, 26 runs (99 to 104 atoms): 48 to 504 s each on 16 vCPUs (AMD EPYC, Intel Xeon, Intel Xeon 6975P-C).", "r²SCAN+rVV10 single point in our DFT code, with a search for lower electronic states, 26 runs (99 to 104 atoms): 110 to 876 s each on 16 vCPUs (AMD EPYC, AMD EPYC 9755, Intel Xeon).", "search for low forms with the learned potential PET-MAD and D3(BJ), 9 runs (99 to 104 atoms): 756 to 4,129 s each on 16 vCPUs (AMD EPYC, Intel Xeon).", "search for low forms with the learned potential PET-MAD and D3(BJ) (104 atoms): 1,740 s on 32 vCPUs (AMD EPYC).", "rev-vdW-DF2 single point in our DFT code, with a search for lower electronic states, 5 runs (99 to 104 atoms): 53 to 156 s each on 16 vCPUs (AMD EPYC, AMD EPYC 9755).", "RPBE single point in our DFT code, with a search for lower electronic states, 5 runs (99 to 104 atoms): 50 to 140 s each on 16 vCPUs (AMD EPYC, AMD EPYC 9755, Intel Xeon).", "HSE06-D3(BJ) single point in our DFT code, with a search for lower electronic states (104 atoms): 24 s on one H100.", "ωB97M-V single point in our DFT code, with a search for lower electronic states (104 atoms): 55 s on one H100.", "HSE06-D3(BJ) single point in our DFT code, with a search for lower electronic states, 4 runs (99 to 104 atoms): 599 to 1,397 s each on 16 vCPUs (AMD EPYC, AMD EPYC 9755, Intel Xeon).", "ωB97M-V single point in our DFT code, with a search for lower electronic states, 4 runs (99 to 104 atoms): 1,665 to 6,629 s each on 16 vCPUs (AMD EPYC, Intel Xeon).", "search for a molecule's low forms with the learned potential OrbMol-v2, 6 runs (2 to 5 atoms): 7 to 18 s each on 8 vCPUs (AMD EPYC, Intel Xeon).", "r²SCAN+rVV10 relaxation of a molecule in our DFT code, with the learned potential OrbMol-v2 choosing the steps, 6 runs (2 to 5 atoms): 12 to 21 s each on 16 vCPUs (AMD EPYC).", "r²SCAN+rVV10 single point of a molecule in our DFT code, with a search for lower electronic states, 6 runs (2 to 5 atoms): 31 to 57 s each on 8 vCPUs (AMD EPYC).", "rev-vdW-DF2 single point of a molecule in our DFT code, with a search for lower electronic states, 6 runs (2 to 5 atoms): 18 to 27 s each on 8 vCPUs (AMD EPYC).", "RPBE single point of a molecule in our DFT code, with a search for lower electronic states, 6 runs (2 to 5 atoms): 9 to 15 s each on 8 vCPUs (AMD EPYC).", "HSE06-D3(BJ) single point of a molecule in our DFT code, with a search for lower electronic states, 4 runs (2 to 5 atoms): 17 to 28 s each on 8 vCPUs (AMD EPYC).", "ωB97M-V single point of a molecule in our DFT code, with a search for lower electronic states, 4 runs (2 to 5 atoms): 60 to 99 s each on 8 vCPUs (AMD EPYC).", "HSE06-D3(BJ) single point of a molecule in our DFT code, with a search for lower electronic states, 2 runs (5 atoms): 11 to 12 s each on one H200.", "ωB97M-V single point of a molecule in our DFT code, with a search for lower electronic states (5 atoms): 15 s on one H200.", "ωB97M-V single point of a molecule in our DFT code, with a search for lower electronic states (5 atoms): 17 s on one H100."]}